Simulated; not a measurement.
{"formula": "CaCoRuSi2", "space_group": "I-4m2", "property": "electric field gradients and quadrupole couplings", "method": {"name": "r²SCAN", "program": "dft", "known_error": "In our tests on 74 crystals, 83 quadrupole couplings of various elements lay typically 10% from the measured ones, and within 25% four times in five, though small ones can be far off."}, "notes": ["The gradients are for atoms at rest. Vzz is the tensor's principal value of largest size. A coupling is the size of eQVzz/h, for the isotope's tabulated quadrupole moment Q (Stone, IAEA, INDC(NDS)-0833, 2021).", "The remaining notes are on the crystal's structure and ground state.", "r²SCAN puts the magnetic metals Cr, Fe and Co too low in energy beside many of their compounds, so one that has been made can seem unstable, most of all where that element is among its competing phases."], "caution": "Some of these results are doubtful; see the notes after them.", "structure": {"cell": {"a": 4.028, "c": 9.8}, "sites": [["Ca", "2a", 0, 0, 0], ["Co", "2c", 0, 0.5, 0.25], ["Ru", "2d", 0, 0.5, 0.75], ["Si", "4e", 0, 0, 0.3661]], "relaxed_in": "r²SCAN", "starting_structure": "a calculated one from the Open Quantum Materials Database"}, "values": {"sites": {"Ca": {"Vzz_1e21_V_per_m2": -2.68, "asymmetry": 0.0, "isotope": "43Ca", "quadrupole_coupling_size_MHz": 2.65, "highest_NQR_line_MHz": 0.567}, "Co": {"Vzz_1e21_V_per_m2": -0.31, "asymmetry": 0.0, "Vzz_axis": "along c", "isotope": "59Co", "quadrupole_coupling_size_MHz": 3.13, "highest_NQR_line_MHz": 0.67}, "Ru": {"Vzz_1e21_V_per_m2": 3.9, "asymmetry": 0.0, "isotope": "101Ru", "quadrupole_coupling_size_MHz": 43.3, "highest_NQR_line_MHz": 13.0}, "Si": {"Vzz_1e21_V_per_m2": 2.69, "asymmetry": 0.82}}}, "ground_state": {"method": "r²SCAN", "program": "dft", "energy_above_hull_meV_per_atom": 12, "magnetic_order": "none"}, "notes_on_the_results": {"notes": ["At Co, a coarser mesh of k-points changes the gradient by 9%.", "By Löwdin's projections, Co's d orbitals hold 8.02 electrons, and dxy + dx²−y² − (dxz + dyz)/2 − dz² is −0.20, with z along the axis of Vzz. These counts move charge from anions to cations, so they compare only between sites with like neighbours, and to about 0.03 electron. A positive imbalance makes Vzz more positive, but uneven p orbitals, which aren't counted, often outweigh it.", "At Ca, Ru and Si, a coarser mesh of k-points may change the gradient by up to a quarter, or by 0.04 × 10²¹ V/m² where it is small.", "Where the asymmetry is near 1, Vzz's sign and axis say little."]}, "run_times": {"this_property": ["r²SCAN single point with electric field gradients, 2 runs (5 atoms): 24 s (2,304 k-points) and 42 s (4,800 k-points) on 4 vCPUs (AMD EPYC).", "r²SCAN single point (5 atoms, 1,125 k-points): 17 s on 4 vCPUs (AMD EPYC).", "Together these used 5.5 vCPU-minutes."]}}